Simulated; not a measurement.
{"formula": "CaAg2AlF8", "space_group": "P2/m", "property": "effective masses", "method": {"name": "r²SCAN without spin–orbit coupling or phonons, as the bare bands' conductivity masses, averaged over each edge's carriers at 300 K", "program": "The DFT code and BoltzTraP2 26.3.1", "known_error": "We have no test on magnets or on bands as narrow as its electrons' and holes', whose masses depend strongly on the functional, and whose real carriers often hop as small polarons."}, "notes": ["A carrier's mass is the harmonic mean over directions.", "The distance to the next band is the least at one k-point, among the states within 0.1 eV of the edge.", "A density-of-states mass is that of one band with both spins which would hold as many carriers.", "The moments are held in their order, which a real crystal may have lost at 300 K. Another order, even of nearly the same energy, can halve or double a heavy mass.", "Values are capped at 50 mₑ. A heavier mass is only rough, and the interpolation's noise can make it far too light.", "Coordinates of k are in the reciprocal axes of the conventional cell.", "The remaining notes are on the crystal's structure and ground state.", "r²SCAN can choose the wrong magnetic order, or give one to a crystal that really has none."], "caution": "Some of these results are doubtful; see the notes after them.", "values": {"electron_mass_mₑ": 29, "electron_masses_by_direction_mₑ": {"along b": 14, "at 11° from [101]": 39, "at 8° from [10−1]": "over 50"}, "electron_density_of_states_mass_mₑ": 10, "effective_density_of_conduction_states_at_300_K_per_cm3": 8.5e+20, "conduction_bottom_at": "zone-boundary point k = (0, 0.5, 0.5)", "distance_to_the_next_conduction_band_of_its_spin_eV": 3.14, "distance_to_the_conduction_bottom_of_the_other_spin_eV": 3.16, "hole_mass_mₑ": 14, "hole_masses_by_direction_mₑ": {"at 4° from [101]": 9.2, "along b": 9.6, "at 6° from [10−1]": "over 50"}, "hole_density_of_states_mass_mₑ": 8.6, "effective_density_of_valence_states_at_300_K_per_cm3": 6.3e+20, "valence_top_at": "Γ", "distance_to_the_next_valence_band_of_its_spin_eV": 0.18, "distance_to_the_valence_top_of_the_other_spin_eV": 0.34}, "structure": {"cell": {"a": 4.948, "b": 6.59, "c": 5.171, "beta": 93.49}, "sites": [["Ag", "2i", 0, 0.2693, 0], ["Ca", "1g", 0.5, 0, 0.5], ["Al", "1h", 0.5, 0.5, 0.5], ["F", "2m", 0.1378, 0, 0.2248], ["F", "2n", 0.1965, 0.5, 0.2798], ["F", "4o", 0.3618, 0.2972, 0.6895]], "relaxed_in": "r²SCAN", "starting_structure": "a calculated one from the Alexandria database"}, "ground_state": {"method": "r²SCAN", "program": "dft", "energy_above_hull_meV_per_atom": 66, "magnetic_order": "ferromagnetic", "kind_of_order_is_decided_in_this_method": false}, "notes_on_the_results": {"notes": ["Electrons, whose edge lies at the zone-boundary point k = (0, 0.5, 0.5): 14.0 mₑ along b, 38.9 at 11° from [101] and 190 at 8° from [10−1], with a harmonic mean of 29.2. Their density-of-states mass, that of one band with both spins which would hold as many carriers as all their valleys do, is 10.5 mₑ. At the edge's own wavevector, the next band of its spin lies 5.32 eV higher. Among the states within 0.1 eV of the edge, that vertical distance falls to about 3.14 eV. The other spin's edge lies about 3.16 eV higher.", "Holes, whose edge lies at Γ: 9.25 mₑ at 4° from [101], 9.58 along b and 120 at 6° from [10−1], with a harmonic mean of 13.6. Their density-of-states mass, that of one band with both spins which would hold as many carriers as all their valleys do, is 8.58 mₑ. At the edge's own wavevector, the next band of its spin lies 0.64 eV lower. Among the states within 0.1 eV of the edge, that vertical distance falls to about 0.18 eV. The other spin's edge lies about 0.34 eV lower.", "The gap of these bands, 0.45 eV, is well under HSE06's, 0.95, so their edges may be other states than the real ones, or have other shapes.", "The remaining notes are on the crystal's structure and ground state.", "The magnetic order is undecided, since the lowest states are too close to rank with confidence.", "The gap depends on the order: in r²SCAN and on the same k-points, another state, with opposed spins and no net moment, has a gap that is 0.06 eV wider.", "Without a U, the gap in r²SCAN of a compound with moments on an open d shell can be several times too narrow."]}, "run_times": {"this_property": ["r²SCAN single point with band energies, 4 runs (12 atoms, 256 k-points, spin-polarised): from 20 s (bands at 105 k-points) to 40 s (bands at 320 k-points) on 16 vCPUs (AMD EPYC), summing to 1.9 min.", "BoltzTraP2, band interpolation and Boltzmann transport (12 atoms, 6 bands, 363 irreducible k-points): 5 s on 4 vCPUs (AMD EPYC).", "Together these used 32 vCPU-minutes."]}}